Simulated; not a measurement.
{"formula": "AgTaF6", "space_group": "R-3", "property": "electric field gradients and quadrupole couplings", "method": {"name": "r²SCAN", "program": "dft", "known_error": "In our tests on 74 crystals, 83 quadrupole couplings of various elements lay typically 10% from the measured ones, and within 25% four times in five, though small ones can be far off."}, "notes": ["The gradients are for atoms at rest. Vzz is the tensor's principal value of largest size. A coupling is the size of eQVzz/h, for the isotope's tabulated quadrupole moment Q (Stone, IAEA, INDC(NDS)-0833, 2021).", "Spin–orbit coupling is left out, which can move the gradients at and beside Ta. In our tests it moved some heavy elements' by next to nothing, and Bi's in Bi₂Se₃ by over half.", "The remaining notes are on the crystal's structure and ground state.", "r²SCAN puts Cu's and Ag's filled d levels too high, so such a compound's gap is typically 1 to 2 eV too narrow, and can close.", "With spin–orbit coupling a gap in r²SCAN is usually too narrow, so it needn't be nearer the real one than the gap without."], "values": {"sites": {"Ag": {"Vzz_1e21_V_per_m2": -2.54, "asymmetry": 0.0}, "Ta": {"Vzz_1e21_V_per_m2": -3.01, "asymmetry": 0.0, "Vzz_axis": "along c", "isotope": "181Ta", "quadrupole_coupling_size_MHz": 231, "highest_NQR_line_MHz": 49.5}, "F": {"Vzz_1e21_V_per_m2": 5.08, "asymmetry": 0.2}}}, "structure": {"cell": {"a": 5.273, "c": 16.139}, "sites": [["Ag", "3a", 0, 0, 0], ["Ta", "3b", 0, 0, 0.5], ["F", "18f", 0.0003, 0.2944, 0.5689]], "relaxed_in": "r²SCAN", "starting_structure": "a calculated one from the Alexandria database"}, "ground_state": {"method": "r²SCAN", "program": "dft", "energy_above_hull_meV_per_atom": 6, "magnetic_order": "none"}, "notes_on_the_results": {"notes": ["By Löwdin's projections, Ta's d orbitals hold 2.51 electrons, and dxy + dx²−y² − (dxz + dyz)/2 − dz² is −0.01, with z along the axis of Vzz. These counts move charge from anions to cations, so they compare only between sites with like neighbours, and to about 0.03 electron. A positive imbalance makes Vzz more positive, but uneven p orbitals, which aren't counted, often outweigh it.", "The remaining notes are on the crystal's structure and ground state.", "The crystal lies 6 meV per atom above another structure of this formula, a measured one (COD 1509333) in space group P4_2/mcm."]}, "run_times": {"this_property": ["r²SCAN single point with electric field gradients (8 atoms, 320 k-points): 8 s on 4 vCPUs (AMD EPYC).", "r²SCAN single point (8 atoms, 320 k-points): 9 s on 4 vCPUs (AMD EPYC).", "Together these used 68 vCPU-seconds."]}}